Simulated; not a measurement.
{"formula": "C12H12BrP", "space_group": "C2/m", "property": "electric field gradients and quadrupole couplings", "method": {"name": "r²SCAN+rVV10", "program": "dft", "known_error": "In our tests on 74 crystals, 83 quadrupole couplings of various elements lay typically 10% from the measured ones, and within 25% four times in five, though small ones can be far off."}, "notes": ["The gradients are for atoms at rest. Vzz is the tensor's principal value of largest size. A coupling is the size of eQVzz/h, for the isotope's tabulated quadrupole moment Q (Stone, IAEA, INDC(NDS)-0833, 2021). A site's number counts its element's sites in the structure's order.", "Our tests had no ²H. Where water or a CH₃, NH₃ or NH₄ group turns, a measured coupling is an average, and can be far smaller.", "The remaining notes are on the crystal's structure and ground state.", "In a crystal of molecules, the gap in r²SCAN+rVV10 was typically 35 to 45% narrower than by G₀W₀ in our tests."], "caution": "Some of these results are doubtful; see the notes after them.", "structure": {"cell": {"a": 16.668, "b": 7.392, "c": 9.522, "beta": 105.47}, "sites": [["C", "4i", 0.0755, 0, 0.2674], ["C", "4i", 0.0766, 0, 0.6666], ["C", "4i", 0.2591, 0, 0.7875], ["C", "4i", 0.3913, 0, 0.036], ["C", "8j", 0.038, 0.1637, 0.2851], ["C", "8j", 0.0382, 0.1644, 0.6816], ["C", "8j", 0.1421, 0.3367, 0.0256], ["C", "8j", 0.2085, 0.3357, 0.15], ["H", "4i", 0.136, 0, 0.245], ["H", "4i", 0.4437, 0, 0.1322], ["H", "8j", 0.0693, 0.2903, 0.2771], ["H", "8j", 0.0673, 0.2909, 0.6639], ["H", "8j", 0.1159, 0.21, 0.9768], ["H", "8j", 0.1797, 0.1615, 0.5494], ["H", "8j", 0.2348, 0.2093, 0.2], ["P", "4i", 0.1752, 0, 0.6251], ["Br", "4i", 0.3228, 0, 0.4513]], "relaxed_in": "r²SCAN+rVV10", "starting_structure": "a measured one from the Crystallography Open Database"}, "values": {"sites": {"C1": {"Vzz_1e21_V_per_m2": 3.41, "asymmetry": 0.07}, "C2": {"Vzz_1e21_V_per_m2": -1.83, "asymmetry": 0.9}, "C3": {"Vzz_1e21_V_per_m2": -1.91, "asymmetry": 0.75}, "C4": {"Vzz_1e21_V_per_m2": 3.31, "asymmetry": 0.1}, "C5": {"Vzz_1e21_V_per_m2": 3.18, "asymmetry": 0.02}, "C6": {"Vzz_1e21_V_per_m2": 3.26, "asymmetry": 0.19}, "C7": {"Vzz_1e21_V_per_m2": 3.01, "asymmetry": 0.09}, "C8": {"Vzz_1e21_V_per_m2": 3.13, "asymmetry": 0.17}, "H1": {"Vzz_1e21_V_per_m2": 2.86, "asymmetry": 0.06, "isotope": "2H", "quadrupole_coupling_size_MHz": 0.198, "highest_NQR_line_MHz": 0.151}, "H2": {"Vzz_1e21_V_per_m2": 2.9, "asymmetry": 0.06, "isotope": "2H", "quadrupole_coupling_size_MHz": 0.2, "highest_NQR_line_MHz": 0.153}, "H3": {"Vzz_1e21_V_per_m2": 2.83, "asymmetry": 0.07, "isotope": "2H", "quadrupole_coupling_size_MHz": 0.196, "highest_NQR_line_MHz": 0.15}, "H4": {"Vzz_1e21_V_per_m2": 2.7, "asymmetry": 0.08, "isotope": "2H", "quadrupole_coupling_size_MHz": 0.187, "highest_NQR_line_MHz": 0.144}, "H5": {"Vzz_1e21_V_per_m2": 2.87, "asymmetry": 0.06, "isotope": "2H", "quadrupole_coupling_size_MHz": 0.199, "highest_NQR_line_MHz": 0.152}, "H6": {"Vzz_1e21_V_per_m2": 1.51, "asymmetry": 0.04, "isotope": "2H", "quadrupole_coupling_size_MHz": 0.104, "highest_NQR_line_MHz": 0.079}, "H7": {"Vzz_1e21_V_per_m2": 2.72, "asymmetry": 0.08, "isotope": "2H", "quadrupole_coupling_size_MHz": 0.188, "highest_NQR_line_MHz": 0.145}, "P": {"Vzz_1e21_V_per_m2": -2.8, "asymmetry": 0.34}, "Br": {"Vzz_1e21_V_per_m2": -3.52, "asymmetry": 0.6, "Vzz_axis": "at 89° to the line to its nearest atom, an H", "isotope": "79Br", "quadrupole_coupling_size_MHz": 26.3, "highest_NQR_line_MHz": 13.9}}}, "ground_state": {"method": "r²SCAN+rVV10", "program": "dft", "energy_above_hull_meV_per_atom": 174, "magnetic_order": "none"}, "notes_on_the_results": {"notes": ["By Löwdin's projections, Br's p orbital along the axis of Vzz holds 1.93 electrons, and the two across it 1.89 each on average. These counts move charge from anions to cations, so they compare only between sites with like neighbours, and to about 0.03 electron. In our tests an imbalance of under 0.2 electron followed the gradient poorly.", "Where the asymmetry is near 1, Vzz's sign and axis say little."]}, "run_times": {"this_property": ["r²SCAN+rVV10 single point with electric field gradients (52 atoms, 72 k-points): 17 s on 16 vCPUs (AMD EPYC).", "r²SCAN+rVV10 single point (52 atoms, 72 k-points): 23 s on 16 vCPUs (AMD EPYC).", "Together these used 11 vCPU-minutes."]}}